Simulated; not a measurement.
{"formula": "BiMg2ZrO6", "space_group": "R3", "property": "electronic permittivity and Born charges", "method": {"name": "HSE06 perturbation theory, with the ions held, on the structure from r²SCAN, in its magnetic order", "program": "dft", "known_error": "In our tests of HSE06 on 15 magnetic insulators, beside four in which it gave no value or didn't finish, the electronic permittivity was typically 6% from the measured one, and no crystal's mean error was much over 10%, except in two compounds of Eu, whose values were 20 and 51% too high."}, "notes": ["The indices and the reflectance, at normal incidence, hold well below the gap and above the vibrations, and the polarisability is by Clausius and Mossotti's relation. A single permittivity is a mean over directions, and the single index and the reflectance follow from the mean electronic permittivity. The principal indices are listed lowest first, and the birefringence is their spread.", "Tensors have x along a and y in the plane of a and b, and a Born tensor is that of the atom at its site's listed position, with a row for each direction of the field. An element's sites are numbered in the structure's order.", "The structure's stability wasn't tested in HSE06.", "The values leave out spin–orbit coupling.", "The remaining notes are on the crystal's structure and ground state.", "r²SCAN can choose the wrong magnetic order, or give one to a crystal that really has none."], "caution": "Some of these results are doubtful; see the notes after them.", "structure": {"cell": {"a": 5.389, "c": 14.334}, "sites": [["Bi", "3a", 0, 0, 0], ["Mg", "3a", 0, 0, 0.2135], ["Mg", "3a", 0, 0, 0.7162], ["Zr", "3a", 0, 0, 0.5035], ["O", "9b", 0.029, 0.6708, 0.7804], ["O", "9b", 0.0612, 0.364, 0.2777]], "relaxed_in": "r²SCAN", "starting_structure": "a calculated one from the Alexandria database"}, "values": {"electronic_permittivity": 4.99, "refractive_index": 2.23, "principal_refractive_indices": [2.171, 2.264, 2.264], "birefringence": 0.093, "reflectance_below_the_gap": 0.145, "electronic_polarisability_Å3_per_formula_unit": 16.4, "electronic_permittivity_tensor": [[5.12, 0, 0], [0, 5.12, 0], [0, 0, 4.71]], "born_charges_e": [{"site": "Bi", "mean": 4.79, "tensor": [[4.82, -0.7, 0], [0.7, 4.82, 0], [0, 0, 4.74]]}, {"site": "Mg1", "mean": 2.15, "tensor": [[2.14, -0.57, 0], [0.57, 2.14, 0], [0, 0, 2.16]]}, {"site": "Mg2", "mean": 2.08, "tensor": [[2.22, 0.39, 0], [-0.39, 2.22, 0], [0, 0, 1.8]]}, {"site": "Zr", "mean": 5.66, "tensor": [[5.65, 1.57, 0], [-1.57, 5.65, 0], [0, 0, 5.67]]}, {"site": "O1", "mean": -2.5, "tensor": [[-2.65, -0.64, 0.66], [-0.55, -2.34, 0.68], [0.92, 0.86, -2.5]]}, {"site": "O2", "mean": -2.39, "tensor": [[-2.48, -0.6, 0.94], [-0.23, -2.41, 0.41], [0.76, 0.33, -2.29]]}]}, "ground_state": {"method": "r²SCAN", "program": "dft", "energy_above_hull_meV_per_atom": 82, "magnetic_order": "ferromagnetic", "kind_of_order_is_decided_in_this_method": false}, "notes_on_the_results": {"notes": ["Where the gap without exact exchange is narrow or closed, as it is here, HSE06's electronic permittivity can be far off. In our test on PbS, as HSE06 relaxed it, it was 24% too low.", "The remaining notes are on the crystal's structure and ground state.", "The magnetic order is undecided, since the lowest states are too close to rank with confidence.", "The gap depends on the order: in r²SCAN and on the same k-points, another state, with opposed spins and no net moment, has a gap that is 0.19 eV wider.", "In r²SCAN, a gap as narrow as this crystal's is often half the real one, or less.", "By the formula's charges, its Bi has a partly filled s shell, so in the real crystal those ions may split into two valences, and have no moments. In our tests the lowest forms of BaBiO₃, SrBiO₃ and BiO₂ had two Bi sites and no moments."]}, "run_times": {"this_property": ["HSE06 single point (10 atoms, 50 k-points, spin-polarised): 36 s on 16 vCPUs (Intel Xeon).", "HSE06 DFPT permittivity and Born charges with their ground state (10 atoms, 50 k-points, further k-points of its own for the field's response, spin-polarised): 4.6 min on 16 vCPUs (Intel Xeon).", "Together these used 83 vCPU-minutes."]}}